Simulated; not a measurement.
{"formula": "Mo2Te3S", "space_group": "P3m1", "property": "effective masses", "method": {"name": "r²SCAN+rVV10 without spin–orbit coupling or phonons, as the bare bands' conductivity masses, averaged over each edge's carriers at 300 K", "program": "The DFT code and BoltzTraP2 26.3.1"}, "notes": ["A carrier's mass is the harmonic mean over directions.", "The distance to the next band is the least at one k-point, among the states within 0.1 eV of the edge.", "Spin–orbit coupling on its heavy atoms can change the masses markedly.", "Values are capped at 50 mₑ. A heavier mass is only rough, and the interpolation's noise can make it far too light."], "caution": "Some of these results are doubtful; see the notes after them.", "values": {"electron_mass_mₑ": 0.86, "electron_masses_by_direction_mₑ": {"in the ab plane": 0.57, "along c": "over 50"}, "electron_density_of_states_mass_mₑ": 2.1, "effective_density_of_conduction_states_at_300_K_per_cm3": 7.8e+19, "conduction_bottom_at": "H", "distance_to_the_next_conduction_band_eV": 0.8, "hole_mass_mₑ": 1.2, "hole_masses_by_direction_mₑ": {"in the ab plane": 0.81, "along c": "over 50"}, "hole_density_of_states_mass_mₑ": 1.8, "effective_density_of_valence_states_at_300_K_per_cm3": 6.2e+19, "valence_top_at": "Γ", "distance_to_the_next_valence_band_eV": 0.65}, "structure": {"cell": {"a": 3.444, "c": 13.727}, "sites": [["Mo", "1a", 0, 0, 0], ["Mo", "1b", "1/3", "2/3", 0.4751], ["Te", "1a", 0, 0, 0.3413], ["Te", "1a", 0, 0, 0.6083], ["Te", "1b", "1/3", "2/3", 0.8647], ["S", "1b", "1/3", "2/3", 0.1049]], "relaxed_in": "r²SCAN+rVV10", "starting_structure": "a calculated one from the Open Quantum Materials Database"}, "ground_state": {"method": "r²SCAN+rVV10", "program": "dft", "energy_above_hull_meV_per_atom": 52, "magnetic_order": "none"}, "notes_on_the_results": {"notes": ["Electrons, whose edge lies at H: 0.57 mₑ in the ab plane and 400 along c, with a harmonic mean of 0.86. Their density-of-states mass, with all bands and valleys, is 2.13 mₑ. At the edge's own wavevector, the next band lies 0.90 eV higher. Among the states within 0.1 eV of the edge, that vertical distance falls to about 0.80 eV.", "Holes, whose edge lies at Γ: 0.81 mₑ in the ab plane and 3100 along c, with a harmonic mean of 1.22. Their density-of-states mass, with all bands and valleys, is 1.82 mₑ. At the edge's own wavevector, the next band lies 1.00 eV lower. Among the states within 0.1 eV of the edge, that vertical distance falls to about 0.65 eV.", "The gap of these bands, 0.27 eV, is well under HSE06's with spin–orbit coupling, 0.54, so their edges may be other states than the real ones, or have other shapes.", "The remaining notes are on the crystal's structure and ground state.", "In r²SCAN+rVV10, a gap as narrow as this crystal's is often half the real one, or less."], "on_the_method": {"known_error": "These bands' gap is far from HSE06's, which our tests don't cover, and a light band's mass can then be off by a factor of two or more."}}, "run_times": {"this_property": ["r²SCAN+rVV10 single point with band energies (6 atoms, 225 k-points, bands at 50 k-points): 11 s on 4 vCPUs (AMD EPYC).", "r²SCAN+rVV10 single point with band energies, 4 runs (6 atoms, 225 k-points): from 8 s (bands at 185 k-points) to 17 s (bands at 320 k-points) on 16 vCPUs (AMD EPYC), summing to 49 s.", "BoltzTraP2, band interpolation and Boltzmann transport (6 atoms, 2 bands, 379 irreducible k-points): 5 s on 4 vCPUs (AMD EPYC).", "Together these used 14 vCPU-minutes."]}}